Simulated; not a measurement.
{"formula": "CuN4S4Cl2", "space_group": "Pnma", "property": "orbital make-up of the electronic states", "method": {"name": "r²SCAN+rVV10, with Löwdin's projections of the states", "program": "our DFT code", "known_error": "In our tests on 61 crystals, our DFT code and VASP agreed within 0.05 eV on a centre and 1 point on a share nine times in ten, but another choice of orbitals often changes a share by 10 to 60% of itself, and typically moves a centre by 0.1 eV, or by 0.3 for an early metal's d and 0.7 for a metal's p."}, "notes": ["Our DFT code projects the states on free atoms' orbitals, made orthogonal by Löwdin's method, and our own script averages over energy, so counts and shares are approximate.", "A shell's centre is the mean energy of the middle 80% of its filled states, over all its element's atoms, and its marks are the means around their 10% and 90% points. Its count includes its share of the bonds, so a formally empty shell has one too.", "What a shell has below the lowest energy that is counted, as in the 2s bands of N, O and F, is left out, so its count can be short.", "Energies are from the valence-band top, and states are counted down to −12 eV. A shell may have gaps between its marks, so its centre is a mean and needn't be a level. Weight in a distant band can pull a mark far out, and the centre too.", "The shares of the highest filled and the lowest empty state are means over any states that are degenerate with them. Those within 0.3 eV can differ, since a flatter band nearby can outweigh that state.", "The rest of the states lies in shells that aren't named, such as most elements' outer s, or in no orbital, as between the atoms. Most metals' empty p shells aren't projected on, so their neighbours' counts and shares take in part of that weight.", "The remaining notes are on the crystal's structure and ground state.", "Without a U, the gap in r²SCAN+rVV10 of a compound with moments on an open d shell can be several times too narrow.", "r²SCAN+rVV10 can choose the wrong magnetic order, or give one to a crystal that really has none."], "values": {"filled_shells": {"Cu 3d": {"electrons_per_atom": 9.3, "centre_eV": -2.14, "lower_mark_eV": -4.2, "upper_mark_eV": -0.6}, "N 2p": {"electrons_per_atom": 3.8, "centre_eV": -3.55, "lower_mark_eV": -9.3, "upper_mark_eV": -0.5}, "S 3p": {"electrons_per_atom": 3.1, "centre_eV": -4.5, "lower_mark_eV": -9.2, "upper_mark_eV": -1.1}, "Cl 3p": {"electrons_per_atom": 5.5, "centre_eV": -2.63, "lower_mark_eV": -4.7, "upper_mark_eV": -0.7}}, "shares_within_0.3_eV_of_the_valence_band_top_percent": {"N 2p": 42, "Cu 3d": 28, "Cl 3p": 21, "S 3p": 5, "the rest": 4}, "shares_within_0.3_eV_of_the_conduction_band_bottom_percent": {"Cu 3d": 52, "Cl 3p": 44, "the rest": 3}, "shares_of_the_highest_filled_state_percent": {"N 2p": 53, "Cu 3d": 32, "Cl 3p": 7, "S 3p": 4, "the rest": 4}, "shares_of_the_lowest_empty_state_percent": {"Cu 3d": 54, "Cl 3p": 42, "the rest": 3}}, "structure": {"cell": {"a": 18.743, "b": 6.557, "c": 6.478}, "sites": [["Cu", "4a", 0, 0, 0], ["N", "8d", 0.1273, 0.0543, 0.1262], ["N", "8d", 0.2142, 0.0535, 0.4347], ["S", "4c", 0.1695, 0.25, 0.0291], ["S", "4c", 0.256, 0.25, 0.3427], ["S", "8d", 0.1302, 0.0467, 0.3774], ["Cl", "4c", 0.0152, 0.25, 0.7591], ["Cl", "4c", 0.4623, 0.25, 0.2791]], "relaxed_in": "r²SCAN+rVV10", "starting_structure": "a measured one from the Crystallography Open Database"}, "ground_state": {"method": "r²SCAN+rVV10", "program": "our DFT code", "energy_above_hull_meV_per_atom": 410, "magnetic_order": "antiferromagnetic"}, "run_times": {"this_property": ["Our DFT code, r²SCAN+rVV10 single point with density of states (88 atoms, 3×3×3 k-mesh, 108-point k-mesh for the density of states, spin-polarised): 13 min on 16 vCPUs (AMD EPYC)."]}}